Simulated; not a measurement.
{"formula": "Ni2Si", "space_group": "Pnma", "property": "Bader charges", "method": {"name": "r²SCAN, with Bader's analysis of the density", "program": "our DFT code", "known_error": "In our tests on over 100 crystals, our DFT code's and VASP's mean charges of an element differed by 0.01 e in the median, and by about 0.3 e at most, in perchlorates, where our DFT code's match a calculation with all the electrons."}, "notes": ["Sites are numbered by element in the order of the structure's list, and are given only where an element's atoms differ by 0.05 e or more.", "A Bader charge is not an oxidation state: in a salt it's usually smaller, and in an alloy it also counts how the atoms share the space.", "Our own script averages the atoms' charges, and gives any maximum of the density on a bond between two like atoms of a non-metal or metalloid to those atoms.", "Electrons between the atoms, as in an electride, count as an atom's unless the density has a maximum there."], "values": {"mean_charges_e": {"Ni": -0.27, "Si": 0.55}, "charges_of_unlike_sites_e": {"Ni1": -0.18, "Ni2": -0.36}, "mean_basin_volumes_Å3": {"Ni": 10.8, "Si": 10.3}}, "structure": {"cell": {"a": 4.935, "b": 3.698, "c": 7.006}, "sites": [["Ni", "4c", 0.042, 0.25, 0.2058], ["Ni", "4c", 0.1707, 0.25, 0.56], ["Si", "4c", 0.2102, 0.25, 0.8857]], "relaxed_in": "r²SCAN", "starting_structure": "a measured one from the Crystallography Open Database"}, "ground_state": {"method": "r²SCAN", "program": "our DFT code", "energy_above_hull_meV_per_atom": 0, "magnetic_order": "none"}, "run_times": {"this_property": ["Our DFT code, r²SCAN single point with Bader charges (12 atoms, 700 k-points): 75 s on 4 vCPUs (AMD EPYC)."]}}